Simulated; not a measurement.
{"formula": "LaSb3O9", "space_group": "Cmcm", "property": "surface energy and band edges", "of": {"face": "(0 0 1)", "termination": "half a plane of LaO, with O at 1.59 Å beneath it as cut"}, "method": {"name": "r²SCAN on a slab, with HSE06 for the band edges that are marked so", "program": "dft", "known_error": "In our tests on ten faces, ionisation energies were on average 0.4 eV off in HSE06 and 0.8 in r²SCAN, and up to 1.1 and 1.7 too low (MgO), and seven faces' affinities 0.3 and 0.4 eV off on average, and up to 0.9 and 1.2; the surface energy is untested."}, "notes": ["The band edges are the crystal's own, and leave out the face's states in the gap.", "The cut leaves half of one plane on each side, and a face that ends in a whole plane can have very different values.", "The cut breaks 10.3 La–O (2.43 to 2.55 Å) and 3.4 Sb–O (1.95 Å) bonds per nm², for the two new faces together.", "The slab is bare and stoichiometric. A learned potential (PET-OMat) chose its cut and starting positions, from which r²SCAN relaxed it, with its middle held. A reconstruction may have been missed.", "The values leave out spin–orbit coupling.", "The remaining notes are on the crystal's structure and ground state.", "The gap in r²SCAN is typically 20 to 30% too narrow, by our tests."], "caution": "Some of these results are doubtful; see the notes after them.", "values": {"surface_energy_J_per_m2": 1.31, "ionisation_energy_eV": 5.41, "electron_affinity_eV": 2.96, "ionisation_energy_hse06_eV": 6.22, "electron_affinity_hse06_eV": 2.71, "gap_at_face_eV": 1.99, "filled_surface_states_above_valence_top_eV": 0.25, "empty_surface_states_below_conduction_bottom_eV": 0.22, "tensile_surface_stress_averaged_over_directions_N_per_m": -0.1, "outer_atoms_move_out_from_slab_middle_A": {"O": 0.06, "La": -0.29}}, "structure": {"cell": {"a": 6.556, "b": 8.894, "c": 11.816}, "sites": [["La", "4c", 0, 0.2552, 0.25], ["Sb", "4a", 0, 0, 0], ["Sb", "8f", 0, 0.3783, 0.5917], ["O", "4c", 0, 0.5607, 0.25], ["O", "8f", 0, 0.1638, 0.6151], ["O", "8f", 0, 0.3961, 0.074], ["O", "16h", 0.196, 0.112, 0.0984]], "relaxed_in": "r²SCAN", "starting_structure": "a measured one from the Crystallography Open Database", "slab": {"atoms": 104, "thickness_A": 23.6, "surface_cell": {"a": 5.53, "b": 10.79, "gamma": 102.1}}}, "ground_state": {"method": "r²SCAN", "program": "dft", "energy_above_hull_meV_per_atom": 0, "magnetic_order": "none"}, "notes_on_the_results": {"notes": ["Relaxing moves La atoms by up to 1.4 Å, so the values are of a face that has rearranged, and may no longer end as it was cut.", "The remaining notes are on the crystal's structure and ground state.", "The crystal's relaxation began in space group P2_1/m with 26 atoms in the primitive cell, and ended within 0.03 Å of the higher symmetry of space group Cmcm."]}, "run_times": {"this_property": ["The learned potential PET-OMat, first guess at the structure, which DFT may not use (26 atoms): 8 s on 4 vCPUs (Intel Xeon).", "The learned potential PET-OMat, screening and relaxations of candidate slabs, 4 runs: from 2.2 min (at most 128 atoms, 1 face) to 12 min (at most 128 atoms, 13 faces) on 16 vCPUs (AMD EPYC), summing to 24 min.", "r²SCAN relaxation in a fixed cell, 6 runs (cell with vacuum): from 27 s (52 atoms, 6 k-points, 7 steps) to 1.7 min (156 atoms, 4 k-points, 7 steps) on 16 vCPUs (AMD EPYC), summing to 5.4 min.", "r²SCAN single point, 10 runs: from 13 s (52 atoms, 24 k-points) to 76 s (156 atoms, 6 k-points, cell with vacuum) on 16 vCPUs (AMD EPYC), summing to 5.4 min.", "r²SCAN single point, 2 runs (26 atoms): 25 s (40 k-points) and 28 s (48 k-points) on 4 vCPUs (AMD EPYC).", "r²SCAN single point with band energies, 3 runs (cell with vacuum): from 88 s (78 atoms, 8 k-points, bands at 18 k-points) to 3.0 min (156 atoms, 6 k-points, bands at 14 k-points) on 16 vCPUs (AMD EPYC), summing to 6.9 min.", "r²SCAN single point with band energies, 2 runs (26 atoms, bands at 1 k-point): 13 s (20 k-points) and 16 s (24 k-points) on 4 vCPUs (AMD EPYC).", "HSE06 single point, 4 runs: from 23 s (26 atoms, 24 k-points) to 4.8 min (104 atoms, 4 k-points, cell with vacuum) on 16 vCPUs (AMD EPYC), summing to 9.5 min.", "Together these used 14 vCPU-hours.", "These runs were for 3 cuts of its faces together."]}}